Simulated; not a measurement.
{"material": "amorphous SiO₂/largely crystalline HfO₂ with an oxide layer of 75% Sn and 25% C", "family": "dipole layers between amorphous silica and largely crystalline hafnia", "design": {"dopant": "C", "codopant": "Sn", "share": 75}, "added_cations_1e14_per_cm2": {"C": 1.81, "Sn": 5.44}, "method": "Learned potentials made this structure. NEP89 quenched the two films, and PET-MAD relaxed them, and then, with every mass set to 25 u, melted the middle of the stack at 5000 K, held it at 3200 K for 4.5 ps, cooled it to 1400 K in 9 ps and then to 100 K, and relaxed it. r²SCAN at 500 eV (PAW, Γ point, dipole correction) then relaxed it for up to 12 steps, towards 0.12 eV/Å. Atoms tagged 0 stayed where the potentials put them, and those tagged 2 moved as one body. The undoped stacks' and crystalline oxides' values were calculated beforehand in the DFT code, with the same PAW files. A threshold shift is the vacuum step of a blank, which is the same stack with a layer of HfO₂, less this stack's. In trials with C alone, no chain of bonds joined the silica to the hafnia in 12 of 16 cells. The shift of such a cell is that of two separate faces with the oxide between them, and not of a bonded gate stack. About half of the carbon was free CO₂.", "check_against_measurements": "This method missed its check: for six elements, differences between mean shifts were 0.32 V off, where 0.25 was allowed and predicting no change gives 0.44. That supports a large change's direction, and not its size. The other quantities are unchecked. No measured shift was compared for C. No measured shift was compared for Sn.", "limits": "There is no silicon channel, gate metal or fixed charge, and the layer was put at the interface by hand. The potentials have no explicit long-range electrostatics. PET-MAD's energies favour large dipoles more than r²SCAN's do, so it probably exaggerates differences between layers. The slab's free faces can set its gap. The melt's height is fixed by an assumed volume for each oxide, which the added thickness mostly repeats.", "note": "This is one small glass. Its step scatters from glass to glass by 0.6 to 1.2 V, depending on the layer, so only the mean of many is a prediction. A state's shares are as the DFT code divides it among the atoms, and another division would give other shares.", "zero_of_the_shifts": "The blank only adds HfO₂ to HfO₂, which should shift nothing, yet its vacuum step lies 0.26 ± 0.05 V from that of the stack with no layer, for an unknown cause. So the zero of these shifts is unsure by about that much, and those from the blank were mostly more negative than the measured ones. This layer's mean shift is negative from the blank and positive from the stack with no layer, so the calculation doesn't show which way it moves a threshold.", "threshold_shift_of_all_cells_V": {"mean": -0.036, "standard_error": 0.083, "cells": 109, "mean_from_the_stack_with_no_layer": 0.243}, "left_out_of_the_mean_because": "the gap was under 0.2 eV", "r2SCAN": {"vacuum_step_hafnia_less_silica_eV": -1.901, "slab_gap_eV": 0.014, "highest_filled_state_shares": {"O": 0.94, "Si": 0.04, "Hf": 0.0, "C": 0.0, "Sn": 0.02}, "lowest_empty_state_shares": {"O": 0.58, "Si": 0.01, "Hf": 0.01, "C": 0.0, "Sn": 0.39}, "threshold_shift_V": 0.799, "largest_force_left_eV_per_angstrom": 0.081, "dopants": {"C": {"effective_coordination_number": 2.0, "oxygen_bond_angstrom": 1.161, "share_of_its_oxygens_on_Si": 0.0, "share_of_its_oxygens_on_Hf": 0.0}, "Sn": {"effective_coordination_number": 4.22, "oxygen_bond_angstrom": 1.995, "share_of_its_oxygens_on_Si": 0.3, "share_of_its_oxygens_on_Hf": 0.65}}, "Si_O_Si_bridges": 43, "oxygens_on_one_Si": 10, "O_O_bonds": 0}, "structure_from_the_learned_potentials": {"cell_angstrom": [10.5, 10.5, 30.0], "elements": "O Si O Si O O Si Si O Si O Si O O O O Si O O O O Si Si O O O Si O O O O O Si O O O O Si O O O O Si O O Si Si Si O O O Si O O Si O O O O O O Si Si O O O O O Si Si Si Si O O O O O Hf O Hf O Hf O O O O Hf O O O Hf O O O Hf Hf O O O O O Hf O O O Hf O O O O O Hf Hf Hf Hf Hf Hf O O Hf O O O O Hf Hf O Hf O O Hf O Hf O O O O Hf Hf Hf O O O O O O C O Sn O C O O O Sn O O Sn O Sn Sn O O O O Sn O O", "tags": "110001111000001110101000011001101010100010010100000011001001111111111100121211121111221212211211111221221222122112122122212212122222111122121211111111111111111111111111", "positions_angstrom": [[3.267, 0.287, 13.137], [7.355, 3.87, 10.901], [5.775, 4.204, 5.734], [0.482, 7.724, 6.377], [7.397, 4.171, 7.744], [2.896, 3.779, 10.143], [5.009, 0.049, 10.035], [3.121, 9.906, 14.502], [7.402, 5.225, 10.04], [7.151, 4.893, 6.297], [1.87, 5.605, 8.612], [2.647, 4.184, 8.623], [4.549, 8.046, 6.635], [10.038, 4.964, 7.608], [6.978, 2.677, 9.852], [5.605, 6.654, 11.256], [6.517, 6.538, 9.933], [0.224, 9.252, 5.833], [7.658, 7.696, 9.906], [6.677, 8.81, 7.748], [6.185, 4.188, 12.024], [1.114, 0.074, 6.285], [10.056, 5.0, 5.977], [2.691, 8.866, 8.538], [0.391, 0.531, 7.653], [1.044, 4.344, 11.93], [2.641, 4.108, 11.702], [0.072, 7.45, 7.952], [1.223, 1.496, 5.504], [10.238, 5.773, 10.15], [1.151, 9.811, 10.105], [8.544, 4.627, 5.473], [2.51, 8.91, 10.13], [0.797, 4.043, 5.497], [3.268, 2.897, 12.605], [3.434, 2.932, 5.788], [6.607, 10.092, 10.007], [5.918, 7.465, 7.266], [4.088, 4.281, 7.887], [10.306, 6.548, 5.495], [4.435, 9.005, 14.797], [8.363, 1.619, 7.838], [0.286, 5.98, 8.633], [2.019, 1.454, 11.046], [2.669, 10.062, 6.338], [9.458, 6.765, 13.987], [9.507, 0.617, 8.461], [7.537, 9.067, 9.093], [5.611, 6.534, 8.558], [2.092, 7.518, 6.325], [8.942, 9.605, 8.566], [4.738, 3.371, 6.691], [8.931, 3.695, 11.332], [9.956, 1.237, 9.921], [7.131, 2.637, 8.228], [1.788, 3.089, 7.75], [8.39, 2.724, 15.483], [5.706, 2.26, 7.461], [6.842, 6.506, 6.329], [5.415, 5.983, 13.868], [4.439, 0.421, 8.604], [0.638, 0.638, 10.855], [5.221, 5.506, 12.352], [3.983, 9.376, 10.64], [3.604, 5.322, 12.141], [2.812, 0.433, 15.704], [4.759, 1.211, 11.184], [1.978, 7.861, 11.299], [3.362, 1.403, 11.989], [10.045, 4.881, 11.518], [1.808, 2.898, 6.113], [3.081, 8.616, 6.973], [7.36, 2.888, 18.495], [2.047, 9.036, 24.523], [9.07, 5.755, 20.653], [5.548, 9.034, 24.519], [5.548, 5.38, 20.93], [0.514, 6.828, 20.438], [0.764, 5.946, 18.704], [3.798, 2.636, 24.085], [1.156, 4.803, 16.701], [3.91, 1.365, 20.34], [0.113, 0.134, 12.297], [3.434, 0.183, 18.634], [3.8, 4.106, 22.694], [7.3, 4.104, 22.703], [5.566, 4.043, 19.282], [2.056, 6.593, 24.468], [2.025, 5.439, 20.925], [0.297, 4.109, 22.707], [7.297, 2.632, 24.09], [2.048, 0.241, 20.877], [5.55, 0.255, 20.919], [9.047, 6.592, 24.475], [3.822, 6.599, 20.415], [0.29, 1.701, 20.301], [2.347, 7.948, 20.301], [8.938, 2.772, 20.568], [2.238, 2.648, 20.003], [2.051, 3.784, 24.515], [7.302, 1.379, 22.504], [1.818, 9.497, 19.075], [3.806, 6.634, 22.509], [0.29, 1.383, 22.509], [8.818, 0.196, 16.735], [5.55, 5.223, 22.991], [0.295, 9.354, 22.71], [7.3, 6.632, 22.513], [1.92, 8.38, 17.476], [3.796, 9.354, 22.703], [9.046, 3.783, 24.523], [0.893, 6.868, 16.708], [1.944, 4.146, 18.517], [3.799, 7.885, 24.096], [7.956, 6.768, 16.972], [0.297, 7.887, 24.103], [9.048, 5.224, 22.999], [5.343, 7.842, 20.258], [5.549, 1.34, 24.455], [7.298, 7.884, 24.099], [3.796, 1.379, 22.504], [9.033, 0.222, 20.836], [7.3, 9.351, 22.705], [5.549, 6.59, 24.469], [9.109, 9.566, 18.467], [0.296, 2.636, 24.093], [8.994, 5.139, 17.274], [5.549, 10.468, 22.986], [0.3, 6.635, 22.518], [9.046, 9.035, 24.527], [2.046, 10.471, 22.992], [5.545, 3.782, 24.516], [8.918, 4.286, 19.057], [3.825, 5.121, 18.938], [5.984, 6.967, 16.716], [8.199, 6.711, 14.976], [2.046, 1.344, 24.46], [9.046, 10.472, 22.993], [7.316, 1.43, 20.439], [2.051, 5.225, 22.993], [4.703, 2.324, 18.623], [9.044, 1.341, 24.466], [10.471, 8.558, 19.684], [0.3, 0.394, 18.764], [9.549, 8.178, 13.178], [5.679, 2.789, 20.785], [7.26, 0.53, 12.963], [9.432, 5.675, 12.77], [0.792, 8.799, 12.641], [6.891, 9.972, 13.236], [9.472, 2.444, 15.131], [7.337, 0.207, 18.817], [7.631, 1.605, 12.723], [2.855, 3.084, 16.952], [4.691, 7.132, 15.298], [2.987, 6.307, 15.836], [0.344, 6.562, 14.8], [7.064, 6.882, 20.352], [9.635, 8.007, 17.066], [7.297, 1.32, 17.129], [2.383, 4.338, 15.171], [7.054, 5.422, 18.906], [1.849, 8.924, 14.275], [5.653, 1.367, 16.126], [0.035, 2.208, 14.775], [3.875, 1.372, 17.032], [0.128, 3.229, 18.821], [7.916, 7.933, 18.894]]}, "structure_after_r2SCAN": {"cell_angstrom": [10.5, 10.5, 30.0], "elements": "O Si O Si O O Si Si O Si O Si O O O O Si O O O O Si Si O O O Si O O O O O Si O O O O Si O O O O Si O O Si Si Si O O O Si O O Si O O O O O O Si Si O O O O O Si Si Si Si O O O O O Hf O Hf O Hf O O O O Hf O O O Hf O O O Hf Hf O O O O O Hf O O O Hf O O O O O Hf Hf Hf Hf Hf Hf O O Hf O O O O Hf Hf O Hf O O Hf O Hf O O O O Hf Hf Hf O O O O O O C O Sn O C O O O Sn O O Sn O Sn Sn O O O O Sn O O", "tags": "110001111000001110101000011001101010100010010100000011001001111111111100121211121111221212211211111221221222122112122122212212122222111122121211111111111111111111111111", "positions_angstrom": [[3.265, 0.184, 12.969], [7.384, 3.848, 10.874], [5.775, 4.204, 5.734], [0.482, 7.724, 6.377], [7.397, 4.171, 7.744], [2.978, 3.842, 10.164], [5.048, 0.099, 9.982], [3.273, 9.898, 14.403], [7.42, 5.23, 10.057], [7.151, 4.893, 6.297], [1.87, 5.605, 8.612], [2.647, 4.184, 8.623], [4.549, 8.046, 6.635], [10.038, 4.964, 7.608], [6.969, 2.666, 9.843], [5.528, 6.564, 11.216], [6.504, 6.523, 9.928], [0.224, 9.252, 5.833], [7.602, 7.717, 9.947], [6.677, 8.81, 7.748], [6.214, 4.114, 12.01], [1.114, 0.074, 6.285], [10.056, 5.0, 5.977], [2.691, 8.866, 8.538], [0.391, 0.531, 7.653], [1.065, 4.33, 11.91], [2.648, 4.085, 11.711], [0.072, 7.45, 7.952], [1.223, 1.496, 5.504], [10.24, 5.762, 10.145], [1.188, 9.736, 10.2], [8.544, 4.627, 5.473], [2.589, 8.882, 10.134], [0.797, 4.043, 5.497], [3.18, 2.833, 12.654], [3.434, 2.932, 5.788], [6.639, 10.157, 9.963], [5.918, 7.465, 7.266], [4.088, 4.281, 7.887], [10.306, 6.548, 5.495], [4.634, 9.036, 14.603], [8.363, 1.619, 7.838], [0.286, 5.98, 8.633], [2.057, 1.469, 10.924], [2.669, 10.062, 6.338], [9.639, 6.742, 13.859], [9.507, 0.617, 8.461], [7.537, 9.067, 9.093], [5.611, 6.534, 8.558], [2.092, 7.518, 6.325], [8.942, 9.605, 8.566], [4.738, 3.371, 6.691], [8.96, 3.637, 11.28], [9.972, 1.187, 9.934], [7.131, 2.637, 8.228], [1.788, 3.089, 7.75], [8.853, 2.902, 15.203], [5.706, 2.26, 7.461], [6.842, 6.506, 6.329], [5.643, 5.939, 13.838], [4.451, 0.449, 8.551], [0.674, 0.621, 10.854], [5.293, 5.441, 12.356], [4.069, 9.398, 10.574], [3.646, 5.212, 12.35], [3.157, 0.53, 15.543], [4.769, 1.27, 11.123], [2.162, 7.831, 11.335], [3.362, 1.381, 11.908], [10.057, 4.839, 11.48], [1.808, 2.898, 6.113], [3.081, 8.616, 6.973], [7.904, 3.033, 18.058], [2.616, 8.998, 24.235], [9.638, 5.735, 20.347], [6.117, 8.996, 24.231], [6.136, 5.348, 20.619], [1.087, 6.827, 20.176], [1.362, 5.881, 18.461], [4.368, 2.599, 23.797], [1.572, 4.671, 16.418], [4.458, 1.298, 20.054], [0.252, 0.178, 12.35], [3.986, 0.133, 18.315], [4.37, 4.068, 22.406], [7.869, 4.067, 22.415], [6.138, 4.039, 18.954], [2.626, 6.556, 24.179], [2.597, 5.391, 20.619], [0.866, 4.071, 22.418], [7.866, 2.594, 23.801], [2.612, 0.214, 20.566], [6.106, 0.238, 20.618], [9.616, 6.554, 24.186], [4.382, 6.58, 20.136], [0.833, 1.676, 20.017], [2.905, 7.919, 19.983], [9.456, 2.779, 20.228], [2.798, 2.632, 19.694], [2.62, 3.747, 24.227], [7.871, 1.342, 22.215], [2.354, 9.446, 18.741], [4.375, 6.597, 22.221], [0.859, 1.345, 22.22], [9.411, 0.314, 16.483], [6.12, 5.186, 22.703], [0.864, 9.317, 22.421], [7.87, 6.595, 22.224], [2.298, 8.273, 17.176], [4.365, 9.317, 22.414], [9.615, 3.746, 24.235], [1.085, 6.801, 16.512], [2.514, 4.148, 18.31], [4.368, 7.848, 23.808], [8.312, 6.901, 16.883], [0.866, 7.85, 23.814], [9.617, 5.187, 22.711], [5.88, 7.834, 20.039], [6.118, 1.303, 24.167], [7.867, 7.847, 23.811], [4.366, 1.342, 22.215], [9.603, 0.207, 20.495], [7.869, 9.314, 22.416], [6.118, 6.553, 24.18], [9.634, 9.661, 18.247], [0.865, 2.599, 23.805], [9.695, 5.474, 17.096], [6.118, 10.43, 22.698], [0.869, 6.598, 22.229], [9.615, 8.998, 24.239], [2.615, 10.434, 22.704], [6.114, 3.745, 24.228], [9.51, 4.32, 18.748], [4.397, 5.104, 18.636], [6.3, 7.185, 16.649], [8.417, 6.772, 14.894], [2.615, 1.307, 24.172], [9.615, 10.434, 22.704], [7.853, 1.427, 20.179], [2.62, 5.187, 22.705], [5.232, 2.303, 18.328], [9.613, 1.304, 24.178], [11.01, 8.524, 19.384], [0.874, 0.39, 18.478], [9.74, 8.107, 12.982], [6.26, 2.781, 20.449], [7.405, 0.153, 12.918], [9.426, 5.577, 12.749], [0.977, 8.841, 12.629], [7.052, 9.554, 13.006], [9.927, 2.74, 14.76], [7.844, 0.298, 18.503], [7.754, 1.261, 12.843], [3.603, 3.195, 16.574], [5.067, 7.24, 15.192], [3.373, 6.286, 15.58], [0.569, 6.498, 14.593], [7.601, 6.886, 20.129], [9.989, 8.131, 16.815], [7.859, 1.394, 16.809], [2.939, 4.393, 15.047], [7.6, 5.504, 18.572], [1.978, 8.935, 14.31], [6.197, 1.289, 15.821], [0.479, 2.617, 14.314], [4.448, 1.344, 16.746], [0.688, 3.228, 18.548], [8.401, 8.047, 18.746]]}, "run_times": ["melt and quench of 2 cells with the learned potential PET-MAD, 64 runs (168 atoms): 2,251 to 5,944 s each on 4 vCPUs (AMD EPYC, Intel Xeon).", "r²SCAN relaxation, 119 runs (168 atoms): 182 to 920 s each on 16 vCPUs (AMD EPYC, Intel Xeon).", "HSE06 single point, 4 runs (168 atoms): 528 to 928 s each on 16 vCPUs (AMD EPYC, Intel Xeon)."]}